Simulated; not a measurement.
{"material": "amorphous Ti₆₉N₃₁", "nominal_atomic_percent": {"N": 31.0, "Ti": 69.0}, "how_its_cells_were_made": "The learned potential PET-MAD-S 1.6 cooled 6 melts of about 101 atoms (starting temperature 2700 to 2900 K) at 180 to 580 K/ps, with its pressure corrected to DFT's, to 45% of their starting temperature, and then to 300 K in a few ps. VASP, in r²SCAN at one k-point, without spin, then relaxed each glass's atoms and volume at 0 K. Springs keep nitrogen atoms from pairing while a cell is hot, so a real melt might lose that nitrogen as gas. So fast a quench leaves more disorder than a real glass has, and the composition may really crystallise or unmix.", "cell": "Number 1 of 3. One cell's values scatter about the glass's.", "atoms_in_the_cell": {"N": 32, "Ti": 71}, "structure": {"method": "A learned potential's quench, relaxed in r²SCAN by VASP.", "cubic_cell_side_angstrom": 11.04, "positions_angstrom": {"N": [[5.55, 2.71, 1.31], [9.27, 6.26, 0.5], [7.32, 6.11, 6.84], [8.01, 3.41, 11.01], [4.73, 10.63, 2.82], [8.64, 9.85, 2.15], [9.5, 4.39, 8.34], [4.12, 8.88, 0.29], [10.82, 1.69, 8.68], [2.64, 4.0, 2.02], [5.85, 8.77, 6.32], [1.35, 0.0, 4.81], [2.04, 6.76, 0.33], [10.95, 3.68, 0.85], [3.56, 0.23, 7.77], [1.16, 4.49, 9.44], [6.89, 6.85, 9.8], [6.69, 5.15, 2.6], [0.2, 1.02, 0.61], [3.57, 5.71, 7.94], [1.6, 10.21, 9.77], [2.24, 2.87, 7.24], [4.23, 4.26, 5.43], [4.12, 6.63, 2.5], [0.14, 2.81, 4.06], [8.04, 1.87, 7.41], [9.45, 4.97, 5.28], [7.79, 9.29, 9.37], [5.68, 4.41, 8.77], [10.79, 7.99, 7.04], [7.21, 2.32, 3.75], [2.69, 1.94, 9.97]], "Ti": [[3.94, 8.72, 2.49], [10.9, 7.33, 3.38], [0.08, 7.2, 0.27], [5.45, 1.54, 3.0], [2.86, 0.44, 3.28], [9.54, 2.16, 0.88], [6.05, 3.95, 4.45], [4.68, 10.75, 0.8], [5.04, 6.22, 9.33], [0.96, 2.56, 2.22], [4.79, 4.65, 2.0], [3.96, 6.22, 4.53], [7.71, 9.85, 5.87], [2.65, 10.32, 6.18], [7.16, 1.43, 5.64], [4.0, 6.89, 0.46], [6.54, 7.23, 5.32], [6.14, 8.6, 10.73], [1.33, 7.32, 5.81], [5.39, 5.16, 6.88], [9.95, 4.74, 10.35], [9.23, 6.85, 6.17], [9.79, 0.9, 7.05], [3.58, 9.5, 9.31], [5.25, 10.49, 7.14], [7.24, 5.82, 0.55], [4.04, 7.67, 7.01], [6.62, 9.77, 2.47], [8.81, 7.88, 1.67], [1.84, 1.03, 8.35], [7.65, 5.31, 8.67], [1.44, 9.36, 3.57], [9.33, 9.17, 7.97], [3.25, 3.39, 3.84], [8.33, 10.17, 0.13], [8.88, 8.86, 4.03], [8.34, 3.96, 6.6], [6.85, 1.41, 0.12], [8.22, 0.7, 2.88], [10.74, 6.3, 8.22], [1.36, 2.03, 5.49], [3.25, 3.69, 8.92], [2.14, 6.09, 2.48], [5.92, 3.71, 10.57], [5.01, 9.74, 4.69], [2.58, 4.79, 6.45], [10.63, 0.76, 4.1], [1.64, 4.75, 0.37], [2.08, 0.44, 0.25], [0.72, 2.55, 10.34], [4.04, 2.21, 6.36], [7.34, 0.05, 8.54], [10.59, 10.47, 1.73], [3.59, 2.54, 0.75], [2.04, 8.85, 0.48], [0.25, 4.8, 4.71], [7.35, 3.39, 2.01], [8.76, 7.55, 10.01], [10.2, 5.2, 1.92], [6.09, 7.03, 2.72], [4.48, 1.11, 9.37], [0.98, 8.82, 8.47], [10.69, 0.01, 9.89], [6.81, 7.93, 7.94], [6.21, 2.7, 7.97], [0.32, 3.53, 7.86], [10.98, 9.66, 5.83], [9.14, 3.09, 4.12], [8.84, 2.52, 9.15], [8.33, 5.71, 3.73], [2.19, 6.43, 9.25]]}}, "density": {"method": "The volume that VASP's r²SCAN gave after the learned potential's quench.", "known_error": "Against 31 measured amorphous metals it was 3% high on average, and its root-mean-square error in a change was 9%.", "g_per_cm3": 4.75}, "resistivity": {"method": "Calculated by the Kubo–Greenwood formula, in r²SCAN without spin, by our plane-wave PAW DFT code, at 500 eV on a shifted 3×3×3 mesh. The formula's delta function is broadened to a half-width of 0.1 eV at 1/e of its height. The conductivity is averaged over the axes. The structure is VASP's relaxed one, with no thermal motion, so the temperature enters only by the Fermi function. Spin–orbit coupling, localisation beyond the cell, and a real sample's impurities, voids and surfaces are left out.", "known_error": "It narrowly missed our bar on 93 measured amorphous metals with under 40% of Mn, Fe and Co. It was about 10% low on average, and the root-mean-square error of the logarithm was 26% (32% among films), against 53% for one constant. By a split made afterwards, the 71 that are based on transition metals give 21% against 28%, with 83% of clearly different pairs in the right order, where our bar is 85%. All ten that measure over 300 µΩ cm came out at 0.4 to 0.7 of that. Only one of the 93 held nitrogen, and none was a boride or phosphide of an early transition metal.", "cautions": ["Some of these results are doubtful; see the notes after them."], "at_300_k_microohm_cm": 234.0, "at_other_broadenings_microohm_cm": {"0.05 eV": 243.0, "0.2 eV": 218.0, "0.4 eV": 213.0}, "notes_on_the_results": {"cautions": ["In this cell, Bragg reflections are stronger than in most of our glasses, and such partial order can lower the resistivity.", "In this cell, the program found no broadening at which the conductivity is level at 300 K.", "The ten checked alloys that were calculated at over 200 µΩ cm came out at 0.5 to 1.4 of their measured values, and mostly too low."]}}, "density_of_states": {"method": "Our sums over the same levels, in r²SCAN without spin, by our plane-wave PAW DFT code, each broadened by exp(−x²/s²) with s = 0.15 eV, and counting both spins.", "known_error": "It wasn't checked against measurements. A measured Sommerfeld coefficient is larger than the bare one, by the electrons' coupling to vibrations and spins.", "at_the_fermi_level_per_ev_and_atom": 0.69}, "run_times": ["r²SCAN ground state and Kubo–Greenwood sums in our DFT code (103 atoms): 171 s on 16 vCPUs (AMD EPYC)."]}